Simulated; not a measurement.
{"reaction": "Hf(NMe2)3(OtBu) → Hf(NMe2)3(OH) + Me2C=CH2", "what": "Loss of an alkene from OtBu in (tert-butoxo)tris(dimethylamido)hafnium, in the gas", "ligands": {"NMe2": "dimethylamido", "OtBu": "tert-butoxo", "OH": "hydroxo"}, "about": "Each species is calculated as one uncharged molecule in vacuum, in its lowest form found, whatever its form in a real solid, liquid or vapour. Molecules are chosen to fill series, and some have never been made.", "series": ["Loss of an alkene from OtBu in M(NMe2)3(OtBu), in the gas", "Loss of an alkene from X in Hf(NMe2)3X, in the gas", "Loss of an alkene from OtBu in Hf(OtBu)Z3, in the gas"], "method": {"program": "The DFT code, in Gaussian basis sets, with all electrons and scalar relativity (X2C).", "structures": "Shapes, conformers and spins were searched with the learned potential OrbMol-v2. The lowest few of each spin were then relaxed in PBE0-D3(BJ), which also gave the harmonic vibrations. That used x2c-TZVPPall on C and H, and the energies' basis on other atoms.", "energies": "Single points on those structures, each with a search for lower electronic states, in x2c-TZVPPall (quadruple zeta from K on) with added diffuse functions, and with no counterpoise correction. Open shells are unrestricted, and so is a singlet where that lowers it. Each species has the spin that is lowest in ωB97M-V, which is the main method. ωB97M(2) is a double hybrid.", "CCSD(T)": "On restricted Hartree–Fock orbitals, in x2c-TZVPPall, plus MP2's change on going to x2c-QZVPPall with added diffuse functions. Hf to Hg instead have cc-pwCVTZ-PP and cc-pwCVQZ-PP, with core potentials. The valence is correlated, with any shells just under it, and the rest is frozen. It isn't extrapolated to a complete basis.", "thermal_terms": "An ideal gas at 1 bar, of rigid rotors with PBE0-D3(BJ)'s unscaled harmonic vibrations. The entropy of modes under about 100 cm⁻¹ is damped by Grimme's formula. Only one conformer counts, so entropies and free energies of floppy molecules are rough. All the methods share these terms, and the spin–orbit shift.", "charges_and_bond_orders": "Intrinsic charges and spin populations come from the DFT code's own form of intrinsic atomic orbitals, and bond orders are Wiberg–Mayer indices in similar orbitals.", "spin_orbit_coupling": "Its shift is that of self-consistent two-component PBE0, in a triple-zeta basis with spin–orbit core potentials on heavy atoms. A light degenerate radical has its first-order lowering instead, and a free F, Cl or Br atom has its hydride's shift plus that lowering (an atom's from the DFT code's built-in PBE atom)."}, "check_against_measurements": "This kind of step is unchecked, as the check had no such case. On 16 measured enthalpies of reductive elimination (of H2, CH4, SiH4 or a halogen, mostly from groups 13 and 14), ωB97M-V is off by a mean of 11 kJ/mol (3.7%), and passes the marks that were set beforehand.", "check_of_the_search": "Of 139 random reactions that were searched again, with 2.5 times the effort and other random starts, 0 of 263 species and 2 of 32 saddles came out over 4 kJ/mol lower. The largest fall in a barrier was 41 kJ/mol (13%). The reaction enthalpies moved by a mean of 0.1 kJ/mol (0.04%). That leaves out 1 whose repeat hadn't ended.", "products_less_reactants": {"enthalpy_at_298_K_kJ_per_mol": {"ωB97M-V": 73.1, "PBE0-D3(BJ)": 78.5, "r²SCAN-D4": 74.4, "ωB97M(2)": 78.2, "CCSD(T)": 74.7}, "agreement": "The 5 values agree on its sign. They span 5 kJ/mol, or 7% of ωB97M-V's.", "its_parts_kJ_per_mol": {"ωB97M-V electronic energy": 83.9, "spin–orbit shift": 0.0, "PBE0-D3(BJ) zero-point energy": -13.4, "heating to 298 K": 2.6}, "PBE0-D3(BJ)_entropy_at_298_K_J_per_mol_K": 190, "ωB97M-V_Gibbs_energy_at_1_bar_kJ_per_mol": {"298 K": 17, "500 K": -25, "700 K": -67}, "D3(BJ)_dispersion's_part_of_PBE0's_value_kJ_per_mol": 17.7}, "barrier": {"path": "One step, in the reactant's spin, in which a hydrogen moves from the alkyl group's second carbon to the ligand's donor atom, whose bond to that group breaks. No other mechanism was searched, and one may be faster.", "search": "It's the lowest found in 48 tries with the learned potential OrbMol-v2, refined in PBE0-D3(BJ). Only the potential's own saddle, which lies close by, was followed downhill to both sides.", "check_against_measurements": "This kind of step is unchecked, as the check had no such case. A check on 9 measured activation energies (of β-hydride elimination from alkyls of B, Al and Ga, and of the decay of SiH4, Si2H6 and GeH4) missed its marks, as only 5 gave a saddle in PBE0. With ωB97M-V added for such saddles, 9 of the same cases give one, and ωB97M-V is off by a mean of 10 kJ/mol (6.3%), and most on Si2H6, whose saddle lies under its products. Its changes between like molecules are 83% off, and too few are clear for a verdict.", "from_the_separate_reactants_to_the_saddle_without_tunnelling": {"enthalpy_at_298_K_kJ_per_mol": {"ωB97M-V": 256.7, "PBE0-D3(BJ)": 249.1, "r²SCAN-D4": 232.3, "ωB97M(2)": 257.1, "CCSD(T)": 264.7}, "agreement": "The 5 values agree on its sign. They span 32 kJ/mol, or 13% of ωB97M-V's.", "its_parts_kJ_per_mol": {"ωB97M-V electronic energy": 276.4, "spin–orbit shift": -0.2, "PBE0-D3(BJ) zero-point energy": -19.8, "heating to 298 K": 0.3}, "PBE0-D3(BJ)_entropy_at_298_K_J_per_mol_K": 0, "ωB97M-V_Gibbs_energy_at_1_bar_kJ_per_mol": {"298 K": 257, "500 K": 256, "700 K": 255}, "D3(BJ)_dispersion's_part_of_PBE0's_value_kJ_per_mol": -4.2}, "saddle_in_PBE0-D3(BJ)": {"imaginary_wavenumber_cm⁻¹": 1568, "breaking": [{"bond": "C–H", "length_Å": 1.258, "order": 0.5}, {"bond": "O–C", "length_Å": 2.158, "order": 0.25}], "forming": [{"bond": "O–H", "length_Å": 1.417, "order": 0.26}], "moving_hydrogen's_intrinsic_charge_e": 0.33, "centre's_intrinsic_charge_e": 1.4, "atoms_Å": "Hf 0.000 0.000 0.000; C -2.877 0.439 -1.186; N -1.510 0.873 -1.076; C -1.257 2.061 -1.850; H -3.583 1.203 -0.823; H -3.155 0.220 -2.229; H -3.041 -0.468 -0.600; H -1.492 1.913 -2.916; H -0.201 2.348 -1.797; H -1.850 2.921 -1.504; C 1.209 0.655 2.777; N 0.747 1.164 1.511; C 0.840 2.599 1.449; H 0.639 1.074 3.621; H 1.104 -0.432 2.820; H 2.268 0.897 2.955; H 0.474 2.978 0.491; H 1.878 2.949 1.565; H 0.246 3.086 2.238; C 1.323 -0.735 -2.690; N 1.555 -0.328 -1.330; C 2.955 -0.124 -1.069; H 0.253 -0.831 -2.894; H 1.796 -1.704 -2.927; H 1.726 -0.008 -3.413; H 3.112 0.213 -0.042; H 3.545 -1.045 -1.214; H 3.392 0.635 -1.738; C 1.492 -3.512 0.207; C 0.028 -3.727 0.212; C -0.645 -4.102 1.396; C -0.659 -3.825 -1.098; O -0.552 -1.695 0.649; H 1.954 -4.445 -0.139; H 1.772 -2.709 -0.475; H 1.868 -3.298 1.206; H -0.831 -2.858 1.409; H -1.603 -4.599 1.296; H -0.040 -4.384 2.250; H -0.514 -4.850 -1.463; H -0.241 -3.138 -1.830; H -1.729 -3.654 -0.995"}}, "rates": {"method": "Transition-state theory for this one path, with no tunnelling or recrossing. It's capped where the step or its reverse would outrun the collisions of hard spheres 5 Å across. It's the forward rate alone, in the high-pressure limit, so a small molecule at a reactor's pressure can be far slower, and a surface far faster. The rates aren't checked against measurements, and an error of 10 kJ/mol changes one 8-fold at 300 °C. The methods share their entropies, whose error can be tenfold too, and isn't in the spread.", "200 °C": {"log10_of_the_rate_per_s": {"ωB97M-V": -15.3, "PBE0-D3(BJ)": -14.5, "r²SCAN-D4": -12.6, "ωB97M(2)": -15.3, "CCSD(T)": -16.2}, "spread_across_methods_in_powers_of_ten": 3.6, "in_ωB97M-V": {"set_by": "the saddle", "ΔH_kJ_per_mol": 257, "log10_of_the_prefactor_of_exp(−ΔH/RT)_per_s": 13.1}}, "300 °C": {"log10_of_the_rate_per_s": {"ωB97M-V": -10.2, "PBE0-D3(BJ)": -9.5, "r²SCAN-D4": -8.0, "ωB97M(2)": -10.3, "CCSD(T)": -11.0}, "spread_across_methods_in_powers_of_ten": 3.0, "in_ωB97M-V": {"set_by": "the saddle", "ΔH_kJ_per_mol": 257, "log10_of_the_prefactor_of_exp(−ΔH/RT)_per_s": 13.2}}, "400 °C": {"log10_of_the_rate_per_s": {"ωB97M-V": -6.7, "PBE0-D3(BJ)": -6.1, "r²SCAN-D4": -4.8, "ωB97M(2)": -6.7, "CCSD(T)": -7.3}, "spread_across_methods_in_powers_of_ten": 2.5, "in_ωB97M-V": {"set_by": "the saddle", "ΔH_kJ_per_mol": 257, "log10_of_the_prefactor_of_exp(−ΔH/RT)_per_s": 13.3}}}, "species": [{"species": "Hf(NMe2)3(OtBu)", "name": "(tert-butoxo)tris(dimethylamido)hafnium", "formula": "C10H27HfN3O", "spin": "singlet", "starts_relaxed": {"by the learned potential": 40, "by DFT, until clearly higher": 2}, "in_PBE0-D3(BJ)": {"bonds_to_the_centre": [{"ligand": "NMe2", "count": 3, "distances_Å": {"Hf–N": 2.034}, "bond_order": 0.94, "relaxed_force_constant_N_per_m": 301, "ligand's_intrinsic_charge_e": -0.35}, {"ligand": "OtBu", "count": 1, "distances_Å": {"Hf–O": 1.927}, "bond_order": 0.97, "relaxed_force_constant_N_per_m": 366, "ligand's_intrinsic_charge_e": -0.38}], "angles_degrees": {"N–Hf–N": [106, 108], "N–Hf–O": [111, 112]}, "centre's_charge_e": {"intrinsic": 1.41, "Bader": 2.5}, "dipole_moment_D": 0.62, "highest_filled_level_eV": -5.82, "orbital_gap_eV": 5.5, "zero_point_energy_kJ_per_mol": 968.2, "entropy_at_298_K_J_per_mol_K": 685, "strongest_harmonic_infrared_bands_[cm⁻¹,km/mol]": [[991, 364], [1082, 228], [1242, 372], [2963, 695], [2996, 301]], "atoms_Å": "Hf 0.000 0.000 0.000; C -2.864 0.714 -0.465; N -1.532 0.903 -0.986; C -1.525 1.682 -2.196; H -3.346 1.671 -0.217; H -3.519 0.193 -1.180; H -2.848 0.116 0.453; H -2.125 1.212 -2.990; H -0.507 1.799 -2.569; H -1.941 2.688 -2.034; C -0.163 2.317 2.085; N 0.280 0.986 1.757; C 0.928 0.342 2.873; H 0.679 2.969 2.363; H -0.672 2.775 1.234; H -0.863 2.318 2.934; H 1.238 -0.676 2.614; H 0.264 0.268 3.747; H 1.828 0.887 3.193; C 2.801 1.107 -0.936; N 1.653 0.267 -1.150; C 1.774 -0.533 -2.345; H 2.685 1.689 -0.020; H 2.949 1.812 -1.767; H 3.727 0.519 -0.846; H 0.893 -1.169 -2.485; H 1.868 0.091 -3.246; H 2.651 -1.197 -2.312; C -2.249 -3.277 0.590; C -0.745 -3.211 0.355; C -0.388 -3.855 -0.978; C 0.001 -3.895 1.493; O -0.358 -1.866 0.320; H -2.599 -4.310 0.627; H -2.502 -2.792 1.535; H -2.778 -2.761 -0.214; H -0.666 -4.911 -0.994; H 0.686 -3.777 -1.157; H -0.912 -3.349 -1.792; H -0.270 -4.950 1.564; H -0.237 -3.412 2.442; H 1.078 -3.825 1.330"}}, {"species": "Hf(NMe2)3(OH)", "name": "tris(dimethylamido)(hydroxo)hafnium", "formula": "C6H19HfN3O", "spin": "singlet", "starts_relaxed": {"by the learned potential": 32, "by DFT, until clearly higher": 2}, "in_PBE0-D3(BJ)": {"bonds_to_the_centre": [{"ligand": "NMe2", "count": 3, "distances_Å": {"Hf–N": 2.029}, "bond_order": 0.97, "relaxed_force_constant_N_per_m": 310, "ligand's_intrinsic_charge_e": -0.33}, {"ligand": "OH", "count": 1, "distances_Å": {"Hf–O": 1.945}, "bond_order": 0.96, "relaxed_force_constant_N_per_m": 287, "ligand's_intrinsic_charge_e": -0.42}], "angles_degrees": {"N–Hf–N": [106, 107, 108], "N–Hf–O": [111, 114]}, "centre's_charge_e": {"intrinsic": 1.44, "Bader": 2.51}, "dipole_moment_D": 0.73, "highest_filled_level_eV": -5.86, "orbital_gap_eV": 5.53, "zero_point_energy_kJ_per_mol": 671.5, "entropy_at_298_K_J_per_mol_K": 585, "strongest_harmonic_infrared_bands_[cm⁻¹,km/mol]": [[991, 384], [1292, 152], [2965, 686], [2998, 293], [4026, 160]], "atoms_Å": "Hf 0.000 0.000 0.000; C 2.378 0.902 1.611; N 1.035 1.252 1.215; C 0.592 2.480 1.823; H 2.690 -0.043 1.156; H 3.106 1.668 1.304; H 2.467 0.783 2.701; H 0.613 2.422 2.922; H -0.431 2.710 1.521; H 1.228 3.329 1.534; C -2.790 -0.034 1.165; N -1.967 0.499 0.106; C -2.717 1.335 -0.795; H -2.210 -0.686 1.826; H -3.627 -0.630 0.773; H -3.221 0.764 1.787; H -3.150 2.205 -0.277; H -2.077 1.710 -1.596; H -3.553 0.790 -1.258; C 1.541 1.397 -2.384; N 0.604 0.424 -1.889; C 0.042 -0.384 -2.945; H 1.068 2.088 -3.098; H 2.384 0.922 -2.908; H 1.946 1.989 -1.562; H -0.671 -1.115 -2.546; H -0.503 0.225 -3.681; H 0.813 -0.947 -3.491; O 0.277 -1.854 0.518; H 0.541 -2.751 0.349"}}, {"species": "Me2C=CH2", "name": "isobutene", "formula": "C4H8", "smiles": "C=C(C)C", "spin": "singlet"}], "run_times": ["search over shapes, conformers and spins, with the learned potential OrbMol-v2, 3 runs (12 to 42 atoms): 18 to 486 s each on 4 vCPUs (AMD EPYC, Intel Xeon).", "PBE0-D3(BJ) relaxations and vibrations, in the DFT code, 2 runs (30 to 42 atoms): 435 to 984 s each on 16 vCPUs (AMD EPYC).", "single points in four functionals, with PBE0's charges and bond orders, in the DFT code, 3 runs (30 to 42 atoms): 138 to 476 s each on 16 vCPUs (AMD EPYC).", "PBE0-D3(BJ) relaxations and vibrations, in the DFT code (12 atoms): 16 s on 4 vCPUs (AMD EPYC).", "single points in four functionals, with PBE0's charges and bond orders, in the DFT code (12 atoms): 53 s on 4 vCPUs (AMD EPYC).", "PBE0 single points without and with spin–orbit coupling, in the DFT code, 2 runs (42 atoms): 51 to 55 s each on 16 vCPUs (AMD EPYC).", "CCSD(T) in a triple-zeta basis, and MP2 in a quadruple-zeta one, in the DFT code, 3 runs (30 to 42 atoms): 64 to 183 s each on one H200.", "PBE0 single points without and with spin–orbit coupling, in the DFT code (30 atoms): 16 s on 8 vCPUs (AMD EPYC).", "PBE0 single points without and with spin–orbit coupling, in the DFT code (12 atoms): 4 s on 4 vCPUs (AMD EPYC).", "CCSD(T) in a triple-zeta basis, and MP2 in a quadruple-zeta one, in the DFT code (12 atoms): 16 s on 8 vCPUs (AMD EPYC).", "search for the saddle point, with the learned potential OrbMol-v2 (42 atoms): 1,620 s on 4 vCPUs (AMD EPYC).", "PBE0-D3(BJ) saddle search and vibrations, in the DFT code (42 atoms): 621 s on 16 vCPUs (AMD EPYC)."]}